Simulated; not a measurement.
{"formula": "Sr3B2N4", "space_group": "Pm-3m", "property": "Seebeck coefficient against doping and temperature", "of": {"carriers": "electrons"}, "method": {"name": "Boltzmann equation at a constant relaxation time, on HSE06's bands with spin–orbit coupling, as our own script fitted them to its levels and r²SCAN's", "program": "The DFT code and BoltzTraP2 26.3.1", "known_error": "In our only tests with gaps over 1 eV in r²SCAN, on three oxides and TiCoSb, whose gaps reach 2.2 eV, it fell short of all 14 measured coefficients, typically by a third."}, "notes": ["BoltzTraP2 interpolated the bands from 31 k-points that symmetry leaves distinct, and misses further points near the edges by about 1 meV.", "Each mass is that of one parabolic band with as many electrons and the same conductivity or Seebeck coefficient.", "While one sign of carrier conducts, the coefficient depends on how the relaxation time changes with energy, and not on its length. The second set of values has scattering in proportion to the density of states, which in doped crystals missed measurements by more, nearly always falling short, and sometimes had the wrong sign.", "The highest power factor is sought among the dopings of 10¹⁷ to 10²¹ per cm³ that give the coefficient the carriers' own sign, and leave the Fermi level within 0.5 eV of the gap.", "Doping only moves the Fermi level in the static crystal's bands, which is crude at 10²¹ per cm³. Phonon drag and polarons are left out, and whether the crystal can be so doped or so heated isn't calculated.", "The remaining notes are on the crystal's structure and ground state.", "The gap in r²SCAN is typically 20 to 30% too narrow, by our tests."], "caution": "Some of these results are doubtful; see the notes after them.", "values": {"net_doping_per_cm3": [1e+18, 1e+19, 1e+20, 1e+21], "seebeck_coefficient_microvolt_per_K": {"300 K": [-371, -184, -54, null], "600 K": [-461, -267, -102, null], "900 K": [-515, -319, -141, null]}, "seebeck_coefficient_with_scattering_by_density_of_states_microvolt_per_K": {"300 K": [-322, -142, -32, null], "600 K": [-412, -220, -66, null], "900 K": [-463, -268, -97, null]}, "conductivity_over_relaxation_time_1e18_per_ohm_m_s": {"300 K": [0.072, 0.71, 6.7, null], "600 K": [0.069, 0.69, 6.5, null], "900 K": [0.067, 0.66, 6.3, null]}, "fermi_level_above_the_conduction_band_bottom_eV": {"300 K": [-0.04, 0.03, 0.19, null], "600 K": [-0.15, -0.02, 0.18, null], "900 K": [-0.27, -0.08, 0.16, null]}, "conductivity_mass_in_electron_masses": {"300 K": [0.39, 0.4, 0.42, null], "600 K": [0.41, 0.41, 0.43, null], "900 K": [0.42, 0.42, 0.44, null]}, "seebeck_mass_in_electron_masses": {"300 K": [0.38, 0.39, 0.39, null], "600 K": [0.39, 0.39, 0.4, null], "900 K": [0.39, 0.39, 0.4, null]}, "highest_power_factor_over_relaxation_time_1e10_W_per_m_K2_s": {"300 K": 2.6, "600 K": 7.0, "900 K": 13}, "doping_at_that_power_factor_per_cm3": {"300 K": 2e+19, "600 K": 6e+19, "900 K": 1e+20}, "seebeck_coefficient_at_that_power_factor_microvolt_per_K": {"300 K": -128, "600 K": -137, "900 K": -136}, "gap_of_these_bands_eV": 3.02}, "structure": {"cell": {"a": 7.635}, "sites": [["Sr", "1a", 0, 0, 0], ["Sr", "8g", 0.263, 0.263, 0.263], ["B", "3c", 0, 0.5, 0.5], ["B", "3d", 0.5, 0, 0], ["N", "6e", 0.325, 0, 0], ["N", "6f", 0.1753, 0.5, 0.5]], "relaxed_in": "r²SCAN", "starting_structure": "a calculated one from the Materials Project"}, "ground_state": {"method": "r²SCAN", "program": "dft", "energy_above_hull_meV_per_atom": 7, "magnetic_order": "none"}, "notes_on_the_results": {"notes": ["The bands are r²SCAN's, corrected by a fit to HSE06's own levels at 34 k-points. Near the edges the fit misses a point that is left out of it by about 1 meV, on average.", "The bands have a gap of 3.02 eV, against a gap of 2.41 eV in r²SCAN with spin–orbit coupling.", "Within 0.3 eV of their bottom, the conduction bands have minima at Γ (one valley).", "A null Seebeck coefficient at one doping is where the Fermi level would lie over 0.5 eV beyond the gap, which wasn't calculated.", "The remaining notes are on the crystal's structure and ground state.", "The crystal lies 7 meV per atom above another structure of this formula, one from OQMD in space group P2_12_12_1."]}, "run_times": {"this_property": ["r²SCAN+SOC single point with band energies, 4 runs (27 atoms, 3×3×3 k-mesh): from 14 s (bands at 4 k-points) to 37 s (bands at 33 k-points) on 16 vCPUs, summing to 85 s.", "Gaussian-process model of a hybrid's correction to the bands, 3 runs: 1 to 2 s each on 4 vCPUs (Intel Xeon), summing to 4 s.", "HSE06+SOC single point with band energies, 5 runs (27 atoms, 3×3×3 k-mesh, bands at 6 k-points, light settings): 1.9 to 2.4 min each on 16 vCPUs, summing to 10 min.", "BoltzTraP2, band interpolation and Boltzmann transport (27 atoms, 13 bands, 31 irreducible k-points): 4 s on 4 vCPUs (Intel Xeon).", "BoltzTraP2, band interpolation and search for valleys (27 atoms, 13 bands, 31 irreducible k-points): 2 s on 4 vCPUs (Intel Xeon).", "Together these used 3.2 vCPU-hours."]}}